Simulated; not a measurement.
{"formula": "HoNiC2", "space_group": "Amm2", "property": "electric field gradients and quadrupole couplings", "method": {"name": "r²SCAN", "program": "our DFT code", "known_error": "In our tests on 74 crystals, 83 quadrupole couplings of various elements lay typically 10% from the measured ones, and within 25% four times in five, though small ones can be far off."}, "notes": ["The gradients are for atoms at rest. Vzz is the tensor's principal value of largest size. A coupling is the size of eQVzz/h, for the isotope's tabulated quadrupole moment Q (Stone, IAEA, INDC(NDS)-0833, 2021).", "The gradient at Ni is less sure than the known error says. In our repeats of gradients over 0.3 × 10²¹ V/m² that passed our other checks, our DFT code's and VASP's sizes differed by over a quarter at 17 of 48 sites of Ni and 12 of 44 of Ir, against 4% of all others.", "In our tests on five metals of lanthanides with 4f in the core, each relaxed in both codes, our DFT code's and VASP's gradients at atoms other than the lanthanide and Pt differed by up to a quarter, and small ones and their asymmetries by more.", "Any hyperfine field from the 4f moments of Ho is left out.", "The remaining notes are on the crystal's structure and ground state.", "Ho is calculated as trivalent, with its 4f electrons held in the core, so their moment and levels are left out. Its PAW file is pslibrary's, regenerated with an added f projector that was set by agreement with VASP."], "caution": "Some of these results are doubtful; see the notes after them.", "values": {"sites": {"Ho": {"Vzz_1e21_V_per_m2": null}, "Ni": {"Vzz_1e21_V_per_m2": -0.85, "asymmetry": 0.49, "Vzz_axis": "along c", "isotope": "61Ni", "quadrupole_coupling_size_MHz": 3.32, "highest_NQR_line_MHz": 1.73}, "C": {"Vzz_1e21_V_per_m2": -2.75, "asymmetry": 0.26}}}, "structure": {"cell": {"a": 3.558, "b": 4.472, "c": 5.96}, "sites": [["Ho", "2a", 0, 0, 0], ["Ni", "2b", 0.5, 0, 0.3906], ["C", "4e", 0.5, 0.153, 0.7001]], "relaxed_in": "r²SCAN", "starting_structure": "a measured one from the Crystallography Open Database"}, "ground_state": {"method": "r²SCAN", "program": "our DFT code", "energy_above_hull_meV_per_atom": 0, "magnetic_order_without_4f_moments": "none"}, "notes_on_the_results": {"notes": ["In 10²¹ V/m², Vzz comes out as −3.77 (asymmetry 0.87) at Ho. That isn't given as a value, since the 4f electrons are frozen as a round shell, which leaves out their own gradient.", "By Löwdin's projections, Ni's d orbitals hold 8.70 electrons, and dxy + dx²−y² − (dxz + dyz)/2 − dz² is +0.15, with z along the axis of Vzz. These counts move charge from anions to cations, so they compare only between sites with like neighbours, and to about 0.03 electron. A positive imbalance makes Vzz more positive, but uneven p orbitals, which aren't counted, often outweigh it.", "At C, a coarser mesh of k-points may change the gradient by up to a quarter, or by 0.04 × 10²¹ V/m² where it is small.", "Where the asymmetry is near 1, Vzz's sign and axis say little."]}, "run_times": {"this_property": ["Our DFT code, r²SCAN single point with electric field gradients, 2 runs (4 atoms): 16 s (8,424 k-points) and 39 s (21,250 k-points) on 16 vCPUs (AMD EPYC).", "Our DFT code, r²SCAN single point (4 atoms, 4,500 k-points): 39 s on 4 vCPUs (AMD EPYC).", "Together these used 17 vCPU-minutes."]}}